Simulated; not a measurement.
{"formula": "Cs3KRe2O8", "space_group": "C2/m", "property": "band gap", "method": {"name": "HSE06, without phonons or spin–orbit coupling", "program": "dft", "known_error": "We have no test on such magnets, and in our tests on 44 magnetic insulators of 3d metals HSE06 missed the measured gap by 0.7 eV on average."}, "notes": ["Spin–orbit coupling, which is left out, may change this gap.", "An atomic sphere holds only a third to three quarters of a 4d or 5d ion's spin.", "Coordinates of k are in the reciprocal axes of the conventional cell.", "The remaining notes are on the crystal's structure and ground state.", "r²SCAN can choose the wrong magnetic order, or give one to a crystal that really has none."], "values": {"band_gap_eV": 2.24, "gap_type": "direct", "valence_top_at": "zone-boundary point k = (0.5, 0.5, 0)", "conduction_bottom_at": "zone-boundary point k = (0.5, 0.5, 0)", "least_direct_gap_eV": 2.24, "band_gap_with_spin_orbit_eV": null, "sizes_of_the_largest_moments_within_atomic_spheres_μB": {"Re": 0.31}}, "structure": {"cell": {"a": 11.196, "b": 6.492, "c": 8.422, "beta": 92.39}, "sites": [["Cs", "2a", 0, 0, 0], ["Cs", "4i", 0.336, 0, 0.6666], ["K", "2c", 0, 0, 0.5], ["Re", "4i", 0.3322, 0, 0.2171], ["O", "4i", 0.191, 0, 0.3098], ["O", "4i", 0.3489, 0, 0.01], ["O", "8j", 0.1046, 0.2617, 0.715]], "relaxed_in": "r²SCAN", "starting_structure": "a calculated one from the Alexandria database"}, "ground_state": {"method": "r²SCAN", "program": "dft", "energy_above_hull_meV_per_atom": 27, "band_gap_eV": 1.07, "band_gap_with_spin_orbit_eV": 1.06, "magnetic_order": "antiferromagnetic"}, "notes_on_the_results": {"notes": ["The valence bands are as high at a point near k = (0.04, 0.54, 0.5), to within 0.01 eV.", "HSE06 with spin–orbit coupling isn't set up here for magnets. The change that the coupling makes in r²SCAN would leave a gap of 2.23 eV, but what it does to this partly filled shell there needn't hold in HSE06.", "The remaining notes are on the crystal's structure and ground state.", "The crystal's relaxation began in space group P-3m1 with 14 atoms in the primitive cell, and didn't keep that symmetry."]}, "run_times": {"this_property": ["HSE06 single point with band energies (14 atoms, 30 k-points, bands at 5 k-points, spin-polarised): 36 s on 16 vCPUs (Intel Xeon)."]}}